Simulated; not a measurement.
{"formula": "RbCeZnTe3", "space_group": "Cmcm", "property": "electric field gradients and quadrupole couplings", "method": {"name": "r²SCAN+rVV10", "program": "dft", "known_error": "In our tests on 74 crystals, none a known magnet or with a U, 83 quadrupole couplings lay typically 10% from the measured ones, but small ones can be far off, and in four salts with nearly degenerate d orbitals Fe's Mössbauer splittings were mostly 1.6 to 3 times too large."}, "notes": ["The gradients are for atoms at rest. Vzz is the tensor's principal value of largest size. A coupling is the size of eQVzz/h, for the isotope's tabulated quadrupole moment Q (Stone, IAEA, INDC(NDS)-0833, 2021). A site's number counts its element's sites in the structure's order.", "Spin–orbit coupling is left out, which can move the gradients at and beside Ce and Te. In our tests it moved some heavy elements' by next to nothing, and Bi's in Bi₂Se₃ by over half.", "The gradients are those of the magnetic state, whose order, uneven filling of the orbitals or slight distortion can give a site a gradient or an asymmetry that the structure's symmetry forbids. Where it makes a site's atoms differ, the largest is given. An NQR line leaves out the hyperfine field of that order, which would split it.", "The remaining notes are on the crystal's structure and ground state.", "r²SCAN leaves the 4f electron of trivalent Ce at the Fermi level, which can make an insulator a metal. A partly filled 4f shell has several states in r²SCAN, and a calculation can end in one that is up to 0.1 eV per atom above the lowest.", "r²SCAN+rVV10 can choose the wrong magnetic order, or give one to a crystal that really has none."], "caution": "Some of these results are doubtful; see the notes after them.", "structure": {"cell": {"a": 4.5, "b": 15.842, "c": 12.011}, "sites": [["Rb", "4c", 0, 0.2546, 0.25], ["Ce", "4a", 0, 0, 0], ["Zn", "4c", 0, 0.5396, 0.25], ["Te", "4c", 0, 0.9363, 0.25], ["Te", "8f", 0, 0.3675, 0.5675]], "relaxed_in": "r²SCAN+rVV10", "starting_structure": "a calculated one from the Open Quantum Materials Database"}, "values": {"sites": {"Rb": {"Vzz_1e21_V_per_m2": 0.21, "asymmetry": 0.92, "isotope": "87Rb", "quadrupole_coupling_size_MHz": 0.667, "highest_NQR_line_MHz": 0.378}, "Ce": {"Vzz_1e21_V_per_m2": null}, "Zn": {"Vzz_1e21_V_per_m2": -3.26, "asymmetry": 0.37, "Vzz_axis": "along c", "isotope": "67Zn", "quadrupole_coupling_size_MHz": 9.61, "highest_NQR_line_MHz": 2.81}, "Te1": {"Vzz_1e21_V_per_m2": 20.2, "asymmetry": 0.81}, "Te2": {"Vzz_1e21_V_per_m2": 26.8, "asymmetry": 0.07}}}, "ground_state": {"method": "r²SCAN+rVV10", "program": "dft", "energy_above_hull_meV_per_atom": 6, "magnetic_order": "antiferromagnetic", "kind_of_order_is_decided_in_this_method": false}, "notes_on_the_results": {"notes": ["In 10²¹ V/m², Vzz comes out as +4.07 (asymmetry 0.03) at Ce. That isn't given as a value, since the f shell may be partly filled, and this calculation can't be relied on for which of its orbitals are filled.", "Where the asymmetry is near 1, Vzz's sign and axis say little.", "The remaining notes are on the crystal's structure and ground state.", "The magnetic order is undecided, since the states that were compared may fill their orbitals differently.", "Beside the open 4f shell of trivalent Ce, the gap in r²SCAN+rVV10 usually opens at the 4f levels, and one of this size was typically a third of HSE06's in our tests."]}, "run_times": {"this_property": ["r²SCAN+rVV10 single point with electric field gradients (24 atoms, 48 k-points, spin-polarised): 2.7 min on 16 vCPUs (AMD EPYC)."]}}